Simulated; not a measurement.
{"formula": "YOS", "space_group": "Cmce", "property": "electronic permittivity and Born charges", "method": {"name": "HSE06 perturbation theory, with the ions held, on the structure from r²SCAN", "program": "dft", "known_error": "In our tests of HSE06 on 19 crystals without moments, the electronic permittivity was typically 2% from the measured one, and at worst 35% too low."}, "notes": ["The indices and the reflectance, at normal incidence, hold well below the gap and above the vibrations, and the polarisability is by Clausius and Mossotti's relation. A single permittivity is a mean over directions, and the single index and the reflectance follow from the mean electronic permittivity. The principal indices are listed lowest first, and the birefringence is their spread.", "Tensors have x along a and y in the plane of a and b, and a Born tensor is that of the atom at its site's listed position, with a row for each direction of the field.", "The structure's stability wasn't tested in HSE06.", "The remaining notes are on the crystal's structure and ground state.", "The gap in r²SCAN is typically 20 to 30% too narrow, by our tests."], "values": {"electronic_permittivity": 5.23, "refractive_index": 2.29, "principal_refractive_indices": [2.057, 2.39, 2.394], "birefringence": 0.337, "reflectance_below_the_gap": 0.153, "electronic_polarisability_Å3_per_formula_unit": 6.95, "electronic_permittivity_tensor": [[4.23, 0, 0], [0, 5.71, 0], [0, 0, 5.73]], "born_charges_e": [{"site": "Y", "mean": 3.89, "tensor": [[3.66, 0, 0], [0, 4.0, 0.27], [0, -0.09, 4.01]]}, {"site": "O", "mean": -2.61, "tensor": [[-2.38, 0, -0.13], [0, -2.73, 0], [-0.18, 0, -2.73]]}, {"site": "S", "mean": -1.28, "tensor": [[-1.28, 0, 0], [0, -1.27, 0.67], [0, 0.68, -1.29]]}]}, "structure": {"cell": {"a": 12.416, "b": 5.668, "c": 5.659}, "sites": [["Y", "8d", 0.1644, 0, 0], ["O", "8e", 0.25, 0.2421, 0.25], ["S", "8f", 0, 0.1301, 0.6307]], "relaxed_in": "r²SCAN", "starting_structure": "a calculated one from the Alexandria database"}, "ground_state": {"method": "r²SCAN", "program": "dft", "energy_above_hull_meV_per_atom": 38, "magnetic_order": "none"}, "run_times": {"this_property": ["HSE06 single point (12 atoms, 36 k-points): 19 s on 16 vCPUs (Intel Xeon).", "HSE06 DFPT permittivity and Born charges with their ground state (12 atoms, 36 k-points, further k-points of its own for the field's response): 3.5 min on 16 vCPUs (Intel Xeon).", "Together these used 61 vCPU-minutes."]}}